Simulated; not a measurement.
{"formula": "MgHf2CoIr2Al2", "space_group": "P-4m2", "property": "electric field gradients and quadrupole couplings", "method": {"name": "r²SCAN", "program": "dft", "known_error": "These runs use the DFT code's usual PAW data, as the ground state did."}, "notes": ["The gradients are for atoms at rest. Vzz is the tensor's principal value of largest size. A coupling is the size of eQVzz/h, for the isotope's tabulated quadrupole moment Q (Stone, IAEA, INDC(NDS)-0833, 2021). A site's number counts its element's sites in the structure's order.", "Spin–orbit coupling is left out, which can move the gradients at and beside Hf and Ir. In our tests it moved some heavy elements' by next to nothing, and Bi's in Bi₂Se₃ by over half.", "The gradients are those of the magnetic state, whose order, uneven filling of the orbitals or slight distortion can give a site a gradient or an asymmetry that the structure's symmetry forbids. Where it makes a site's atoms differ, the largest is given. An NQR line leaves out the hyperfine field of that order, which would split it.", "The remaining notes are on the crystal's structure and ground state.", "r²SCAN puts the magnetic metals Cr, Fe and Co too low in energy beside many of their compounds, so one that has been made can seem unstable, most of all where that element is among its competing phases.", "r²SCAN can give a metal moments that are too large, or that the real one lacks, and can choose the wrong order."], "caution": "Some of these results are doubtful; see the notes after them.", "structure": {"cell": {"a": 4.441, "c": 6.351}, "sites": [["Mg", "1a", 0, 0, 0], ["Hf", "2g", 0, 0.5, 0.2607], ["Co", "1c", 0.5, 0.5, 0.5], ["Ir", "1b", 0.5, 0.5, 0], ["Ir", "1d", 0, 0, 0.5], ["Al", "2g", 0, 0.5, 0.7402]], "relaxed_in": "r²SCAN", "starting_structure": "a calculated one from the Open Quantum Materials Database"}, "values": {"sites": {"Mg": {"Vzz_1e21_V_per_m2": 0.25, "asymmetry": 0.0, "isotope": "25Mg", "quadrupole_coupling_size_MHz": 1.18, "highest_NQR_line_MHz": 0.355}, "Hf": {"Vzz_1e21_V_per_m2": -8.32, "asymmetry": 0.72, "isotope": "177Hf", "quadrupole_coupling_size_MHz": 678, "highest_NQR_line_MHz": 137}, "Co": {"Vzz_1e21_V_per_m2": 0.51, "asymmetry": 0.0, "isotope": "59Co", "quadrupole_coupling_size_MHz": 5.15, "highest_NQR_line_MHz": 1.1}, "Ir1": {"Vzz_1e21_V_per_m2": 13.3, "asymmetry": 0.0, "Vzz_axis": "along c", "isotope": "191Ir", "quadrupole_coupling_size_MHz": 262, "highest_NQR_line_MHz": 131}, "Ir2": {"Vzz_1e21_V_per_m2": -15.2, "asymmetry": 0.0, "Vzz_axis": "along c", "isotope": "191Ir", "quadrupole_coupling_size_MHz": 300, "highest_NQR_line_MHz": 150}, "Al": {"Vzz_1e21_V_per_m2": 0.07, "asymmetry": 0.11, "isotope": "27Al", "quadrupole_coupling_size_MHz": 0.231, "highest_NQR_line_MHz": 0.069}}}, "ground_state": {"method": "r²SCAN", "program": "dft", "energy_above_hull_meV_per_atom": 59, "magnetic_order": "antiferromagnetic"}, "notes_on_the_results": {"notes": ["By Löwdin's projections in the DFT code, Ir1's d orbitals hold 8.08 electrons, and dxy + dx²−y² − (dxz + dyz)/2 − dz² is +0.04, with z along the axis of Vzz; Ir2's d orbitals hold 8.03 electrons, and dxy + dx²−y² − (dxz + dyz)/2 − dz² is −0.03, with z along the axis of Vzz. These counts move charge from anions to cations, so they compare only between sites with like neighbours, and to about 0.03 electron. A positive imbalance makes Vzz more positive, but uneven p orbitals, which aren't counted, often outweigh it.", "The gradient at Ir1 and Ir2 is less sure than the known error says.", "At Mg, Hf, Co and Al, a coarser mesh of k-points may change the gradient by up to a quarter, or by 0.04 × 10²¹ V/m² where it is small."]}, "run_times": {"this_property": ["r²SCAN single point with electric field gradients (16 atoms, 686 k-points, spin-polarised): 71 s on 16 vCPUs (AMD EPYC).", "r²SCAN single point with electric field gradients on a coarser k-mesh as a check (16 atoms, 360 k-points, spin-polarised): 15 min on 4 vCPUs (Intel Xeon).", "r²SCAN single point (16 atoms, 360 k-points, spin-polarised): 52 s on 16 vCPUs (Intel Xeon).", "Together these used 94 vCPU-minutes."]}}